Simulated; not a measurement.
{"formula": "Bi3PtO7", "space_group": "C222_1", "property": "plasma frequency and Fermi velocity", "method": {"name": "r²SCAN", "program": "The DFT code and BoltzTraP2 26.3.1", "known_error": "In our tests on 28 metals, its plasma frequencies missed the measured ones by 13% in the median and were mostly too high, most of all in the magnets Fe and FeSn, at 1.7 and 2.6 times the measured."}, "notes": ["BoltzTraP2 interpolated the bands from 779 irreducible k-points. The sums over the Fermi surface are at 300 K, without spin–orbit coupling. The plasma frequency is Drude's, unscreened. All electrons are taken to have one mean free path λ, which isn't calculated. Correlations that make electrons heavier are left out."], "values": {"plasma_frequency_eV": 1.71, "rms_fermi_velocity_1e5_m_per_s": 2.3, "resistivity_times_mean_free_path_1e-16_ohm_m2": 40.1, "lowest_plasma_frequency_eV": 1.19, "highest_plasma_frequency_eV": 2.03, "resistivity_times_mean_free_path_along_best_axis_1e-16_ohm_m2": 26.5, "resistivity_times_mean_free_path_along_worst_axis_1e-16_ohm_m2": 81.9}, "structure": {"cell": {"a": 7.78, "b": 10.632, "c": 7.522}, "sites": [["Bi", "4a", 0.024, 0, 0], ["Bi", "8c", 0.2353, 0.2652, 0.755], ["Pt", "4a", 0.4988, 0, 0], ["O", "4b", 0, 0.1359, 0.25], ["O", "4b", 0, 0.5662, 0.25], ["O", "4b", 0, 0.858, 0.25], ["O", "8c", 0.1859, 0.3731, 0.03], ["O", "8c", 0.1977, 0.3782, 0.4722]], "relaxed_in": "r²SCAN", "starting_structure": "a calculated one from the Alexandria database"}, "ground_state": {"method": "r²SCAN", "program": "dft", "energy_above_hull_meV_per_atom": 50, "magnetic_order": "none"}, "notes_on_the_results": {"notes": ["The plasma frequency is 2.03 eV along b, 1.80 along c and 1.19 along a, with a root mean square of 1.71. On their own k-mesh, these sums have 0.30 states per eV and atom at the Fermi level.", "The resistivity times λ is 26.5 × 10⁻¹⁶ Ω m² along b, 40.3 along c and 81.9 along a, with a harmonic mean of 40.1.", "The remaining notes are on the crystal's structure and ground state.", "The ground state's Fermi level lies about 0.4 eV below a gap of about 0.7 eV, with 2 holes between them for every 22 atoms."]}, "run_times": {"this_property": ["r²SCAN single point with band energies, 7 runs (22 atoms, 144 k-points): from 27 s (bands at 50 k-points) to 2.5 min (bands at 779 k-points) on 16 vCPUs (AMD EPYC), summing to 8.8 min.", "BoltzTraP2, band interpolation and Boltzmann transport, 4 runs (22 atoms, 4 bands): from 3 s (50 irreducible k-points) to 5 s (779 irreducible k-points) on 4 vCPUs (AMD EPYC), summing to 14 s.", "Together these used 2.4 vCPU-hours."]}}